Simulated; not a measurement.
{"formula": "TlPuGeS4", "space_group": "P-1", "property": "band gap", "method": {"name": "HSE06, without phonons or spin–orbit coupling", "program": "dft", "known_error": "We have no test on such magnets, and in our tests on four magnetic dioxides of actinides HSE06 missed the measured gap by 0.3 eV on average."}, "notes": ["Spin–orbit coupling, which is left out, splits a partly filled f shell, and may change this gap markedly.", "Coordinates of k are in the reciprocal axes of the conventional cell.", "The remaining notes are on the crystal's structure and ground state.", "A partly filled 5f shell has several states in r²SCAN, and a calculation can end in one that is up to 0.1 eV per atom above the lowest, with another gap and another ranking of the magnetic orders. An order of the 5f electrons can distort a crystal far more here than it really does: in our tests it strained a cubic one by 3.5%.", "r²SCAN puts the filled 5f levels of plutonium too high and the empty ones too low, so the real gap may be much wider than r²SCAN's.", "r²SCAN+rVV10 can choose the wrong magnetic order, or give one to a crystal that really has none."], "caution": "The crystal's structure or ground state is in some doubt; see the notes after the results.", "values": {"band_gap_eV": 2.53, "gap_type": "direct", "valence_top_at": "zone-boundary point k = (0, 0, 0.5)", "conduction_bottom_at": "zone-boundary point k = (0, 0, 0.5)", "least_direct_gap_eV": 2.53, "band_gap_with_spin_orbit_eV": null}, "structure": {"cell": {"a": 6.59, "b": 6.644, "c": 8.528, "alpha": 89.27, "beta": 72.11, "gamma": 84.04}, "sites": [["Tl", "2i", 0.2423, 0.2504, 0.0632], ["Pu", "2i", 0.2635, 0.2925, 0.5559], ["Ge", "2i", 0.2786, 0.7528, 0.3154], ["S", "2i", 0.0739, 0.7716, 0.1559], ["S", "2i", 0.0795, 0.726, 0.5775], ["S", "2i", 0.4819, 0.5169, 0.7326], ["S", "2i", 0.4865, 0.9986, 0.2926]], "relaxed_in": "r²SCAN+rVV10", "starting_structure": "a calculated one from the Alexandria database"}, "ground_state": {"method": "r²SCAN+rVV10", "program": "dft", "energy_above_hull_meV_per_atom": 3, "band_gap_eV": 0.77, "band_gap_with_spin_orbit_eV": 0.61, "magnetic_order": "ferromagnetic", "kind_of_order_is_decided_in_this_method": false}, "notes_on_the_results": {"notes": ["Both edges belong to the majority spin.", "The conduction bands are as low at Γ, to within 0.01 eV.", "HSE06 with spin–orbit coupling isn't set up here for magnets. The change that the coupling makes in r²SCAN+rVV10 would leave a gap of 2.37 eV, but what it does to this partly filled shell there needn't hold in HSE06.", "The remaining notes are on the crystal's structure and ground state.", "The crystal's relaxation began in space group P2_1/m with 14 atoms in the primitive cell, and didn't keep that symmetry.", "The ground state's moments on plutonium are the spins alone, without the orbital moments that spin–orbit coupling brings. The real moments on plutonium, and their order, may be quite different, or they may vanish.", "The magnetic order is undecided, since an order that lay near or below parallel spins in rougher runs has no final run on this structure."]}, "run_times": {"this_property": ["HSE06 single point with band energies, 2 runs (14 atoms, 24 k-points, bands at 5 k-points, spin-polarised): 13 to 14 min each on 16 vCPUs (Intel Xeon).", "PBEsol+U single point, 2 runs (14 atoms, 12 k-points, spin-polarised): 36 to 66 s each on 4 vCPUs (Intel Xeon).", "PBEsol+U search for the lowest filling of the orbitals (14 atoms, 12 k-points, spin-polarised, light settings): 82 s on 4 vCPUs (Intel Xeon).", "Together these used 7.3 vCPU-hours."]}}